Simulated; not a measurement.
{"title": "SiH₃(g) + Cl* → SiH₃Cl(g), at a surface Ge atom on Cl-covered Ge(001)-2×1", "sort": "abstraction by a radical", "process": "epitaxy on Ge from the vapour, or its doping, pretreatment or contamination", "equation": "SiH₃(g) + Cl* → SiH₃Cl(g)", "surface": "Cl-covered Ge(001)-2×1: rows of dimers, eight to a cell. Each dangling bond bears Cl. The site is a surface Ge atom. In the equation, * marks a group on the surface.", "molecules": ["the silyl radical"], "series": [{"series": "abstraction by a radical, as the reaction changes (crystal: Ge; face: (001)-2×1; cover of the other sites: Cl; at a surface Ge atom)", "what_changes": "the reaction", "here": "SiH₃(g) + Cl* → SiH₃Cl(g)"}, {"series": "abstraction by a radical, as the crystal changes (reaction: SiH₃(g) + Cl* → SiH₃Cl(g); face: (001)-2×1; cover of the other sites: Cl)", "what_changes": "the crystal", "here": "Ge, at a surface Ge atom"}, {"series": "abstraction by a radical, as the face changes (reaction: SiH₃(g) + Cl* → SiH₃Cl(g); crystal: Ge; cover of the other sites: Cl; at a surface Ge atom)", "what_changes": "the face", "here": "(001)-2×1"}, {"series": "abstraction by a radical, as the site's atoms change (reaction: SiH₃(g) + Cl* → SiH₃Cl(g); crystal: Ge; face: (001)-2×1; cover of the other sites: Cl)", "what_changes": "the site's atoms", "here": "at a surface Ge atom"}], "method": {"slab": "The slab has 7 atomic layers, and was built at the bulk's r²SCAN+rVV10 lattice constants. Its lowest two layers are held, as is the underside's ending of H. The top's reconstruction and cover were chosen, and weren't tested against others. For this record DFT relaxed all but the 64 held atoms of the slab's 160 (Ge₁₁₂H₃₂Cl₁₆), in a periodic cell of 16.00 by 16.00 Å at 90° (2.56 nm²) that is 30 Å high.", "dft": "Plane-wave PAW DFT in our DFT code, with a cutoff of 510 eV (around which the plane waves fade out), the single k-point (0.25, 0.25), Gaussian smearing of 0.02 eV and a dipole correction. Each gas is one molecule in a box, at the same cutoff. Structures were converged on r²SCAN+rVV10's own forces, to 0.03 eV/Å unless a doubt says otherwise, by our optimiser, in which a learned potential only chooses the next point. Each energy is then a single point with a search for lower electronic states, magnetic ones included. The values in HSE06-D3(BJ), rev-vdW-DF2 and RPBE are such single points on r²SCAN+rVV10's structures, and not those methods' own minima or saddles. RPBE has no dispersion term, so can put a state that dispersion binds, as it does a large adsorbed molecule, far too high.", "search": "Paths were searched with the potential PET-MAD (PET-MAD-S 1.6, learned from r²SCAN without spin), with D3(BJ) added. From 1 choice of reacting atoms it relaxed 112 poses with the bonds half made, tried to climb from 19 of them to saddles, and drove the bonds from 10 other starts, and found 10 paths, repeats included. One of the lowest paths was then tried in DFT. A lower path, or another reaction altogether, may exist. Any barrier between the gas and the path's start wasn't searched for in DFT.", "clusters": "A value “on a cluster” is the slab's in HSE06-D3(BJ), plus the named method's less HSE06-D3(BJ)'s on H15Cl2Ge5Si, which is cut from each structure around the reacting atoms, with H on its 12 cut bonds. A gas is its own cluster. Those runs are our DFT code's, all-electron and scalar-relativistic, with the functionals in x2c-TZVPPall with added diffuse functions, and with no counterpoise correction. CCSD(T) is on restricted Hartree–Fock orbitals, with a frozen core and frozen natural orbitals, in x2c-TZVPPall, and MP2 adds the step to x2c-QZVPPall with diffuse functions, without extrapolating. Whatever the cluster leaves out, such as most of a molecule's binding by dispersion, stays the hybrid's. As a test of the cut, the change from r²SCAN+rVV10 to HSE06-D3(BJ) in the reaction energy differs by 0.00 eV between cluster and slab, or 0% of that value.", "zero_point_terms": "They are harmonic, from the vibrations of 9 atoms at and around the reacting bonds, with all the others held. Each is for r²SCAN+rVV10's own states, and needn't suit a method whose value is between others. ", "warnings": "The optimiser's points go through the program's interface for dynamics, which can warn of a trajectory's energy whenever the search jumps to an unrelated structure. A real change of electronic state at a given structure shows against its single point, and is then listed as a doubt."}, "known_errors": ["This sort of step missed our check against measurements. Against 3 measured activation energies for an H atom to take hydrogen from silicon or diamond, with zero-point terms added and the lowest of our mechanisms for each, r²SCAN+rVV10 was off by 0.15 eV on average (131% of their mean size), and too low in each. Most of that error is diamond's, as silicon has almost no barrier.", "In 94 random steps of this kind, a second search with two to four times the tries found a path more than 0.1 eV lower, or one with no barrier, in 6, where barriers averaged 1.0 eV. Six slower ones hadn't ended, and neither search can find a mechanism that wasn't among its routes.", "On our structures, mostly of non-metals, VASP's single points repeated 133 of r²SCAN+rVV10's barriers to 0.008 eV on average (1% of their mean size), and 159 reaction energies to 0.012 eV (1%). A finer k-mesh moved such values by under 0.01 eV on average (under 1%), and by 0.17 eV at most.", "Energies are electronic ones, extrapolated to no smearing, with no zero-point, thermal or entropy terms and no spin–orbit coupling. They hold for this slab and coverage, and the slab's size wasn't varied for this case."], "doubts": ["Some of these results are doubtful; see the notes after them."], "reacting_bonds": {"site_and_mechanism": "the radical bonds to the Cl atom", "bonds_to_form": ["Si161–Cl159"], "bonds_to_break": ["Ge11–Cl159"]}, "outcome": "No barrier was found along this path. DFT followed it downhill to the reacted state. It starts 0.08 eV below the reactants apart, with the gas's nearest atom 3.9 Å from one of the surface's. The gas can also stay whole, as the adsorbed complex, and the barrier from that is unknown. The path's largest rise is from the path's end to the products apart.", "values": [{"quantity": "barrier from the path's start to its end", "definition": "No saddle was found, in r²SCAN+rVV10. The other methods didn't test that.", "eV": {"r²SCAN+rVV10": 0.0}}, {"quantity": "largest rise", "definition": "Each method's own largest rise from one state to a later one, between the reactants and the products, among the states that it calculated, but for the adsorbed complex. In r²SCAN+rVV10 it's from the path's end to the products apart.", "eV": {"r²SCAN+rVV10": 0.28, "CCSD(T) on a cluster": 0.32, "HSE06-D3(BJ)": 0.37, "rev-vdW-DF2": 0.3, "RPBE": 0.0, "ωB97M-V on a cluster": 0.34}, "agreement": "The slab's 3 methods with dispersion span 0.09 eV, or 32% of r²SCAN+rVV10's value.", "zero_point_term_to_add_eV": {"r²SCAN+rVV10": -0.02}}, {"quantity": "adsorption energy, with the surface already a radical", "definition": "The energy of the adsorbed complex less that of the reactants apart. In that state the surface already has unpaired spins, so the gas isn't merely adsorbed. Only places near the reacting sites were searched.", "eV": {"r²SCAN+rVV10": -0.76, "CCSD(T) on a cluster": null, "HSE06-D3(BJ)": -0.78, "rev-vdW-DF2": -1.01, "RPBE": -0.15, "ωB97M-V on a cluster": null}, "agreement": "The slab's 3 methods with dispersion agree on the sign, and span 0.25 eV, or 33% of r²SCAN+rVV10's value. RPBE, without dispersion, has the same sign as r²SCAN+rVV10.", "zero_point_term_to_add_eV": {"r²SCAN+rVV10": 0.15}}, {"quantity": "reaction energy", "definition": "The energy of the products apart less that of the reactants apart. It's negative where the step releases energy. The surface after was relaxed from this path's end, and may not be in its lowest form.", "eV": {"r²SCAN+rVV10": -1.04, "CCSD(T) on a cluster": -1.1, "HSE06-D3(BJ)": -1.04, "rev-vdW-DF2": -1.12, "RPBE": -1.26, "ωB97M-V on a cluster": -1.18}, "agreement": "The slab's 3 methods with dispersion agree on the sign, and span 0.08 eV, or 8% of r²SCAN+rVV10's value. RPBE, without dispersion, has the same sign as r²SCAN+rVV10.", "zero_point_term_to_add_eV": {"r²SCAN+rVV10": 0.1}}, {"quantity": "reaction energy before anything leaves", "definition": "The energy of the path's end less that of the reactants apart.", "eV": {"r²SCAN+rVV10": -1.32, "CCSD(T) on a cluster": -1.42, "HSE06-D3(BJ)": -1.41, "rev-vdW-DF2": -1.41, "RPBE": -1.19, "ωB97M-V on a cluster": -1.52}, "agreement": "The slab's 3 methods with dispersion agree on the sign, and span 0.09 eV, or 7% of r²SCAN+rVV10's value. RPBE, without dispersion, has the same sign as r²SCAN+rVV10.", "zero_point_term_to_add_eV": {"r²SCAN+rVV10": 0.12}}, {"quantity": "desorption energy of what leaves", "definition": "The energy of the products apart less that of the path's end. It includes the surface's relaxation afterwards, and no barrier to it was searched for.", "eV": {"r²SCAN+rVV10": 0.28, "CCSD(T) on a cluster": 0.32, "HSE06-D3(BJ)": 0.37, "rev-vdW-DF2": 0.3, "RPBE": -0.07, "ωB97M-V on a cluster": 0.34}, "agreement": "The slab's 3 methods with dispersion agree on the sign, and span 0.09 eV, or 32% of r²SCAN+rVV10's value. RPBE, without dispersion, has the opposite sign to r²SCAN+rVV10.", "zero_point_term_to_add_eV": {"r²SCAN+rVV10": -0.02}}], "notes": ["CCSD(T) on a cluster gave no energy for the adsorbed complex. A closed shell or a doublet on the cluster can't stand for the slab's spin.", "HSE06-D3(BJ)'s values, and those on a cluster that build on them, are less sure, since the program warned of the adsorbed complex (gap may close).", "ωB97M-V on a cluster gave no energy for the adsorbed complex. A closed shell or a doublet on the cluster can't stand for the slab's spin."], "states": {"about": "All of these are r²SCAN+rVV10's, unless a key names another method. An atom's number is its place in the cell, and a bonded neighbour is any atom within about 1.3 times the sum of the covalent radii, which at a saddle can be a mere contact. Energies count from the surface before the step, with any arriving gas far away. Stiff vibrations are the harmonic ones above 1300 cm⁻¹, of the atoms around the reacting bonds alone. Bader's charges are left out where their basins were doubtful, and on a slab with covalent bonds between like atoms, where their signs can mislead. Löwdin's are on another scale, and are too positive by the electrons that their orbitals miss, as their mean shows. Atoms' moments are Hirshfeld's. A slab's gap and edges are those of the whole thin slab at its k-points, surface states and underside included, so they aren't the material's own. Those points omit Γ, so they can overstate even the slab's gap, and serve only to compare states. Where a molecule has no bound empty level, its LUMO is a state of its box. The dipole is the whole cell's, and is positive where its positive end is on top.", "in_order": [{"state": "the surface before the step", "is": "a minimum", "lengths_Å": {"Ge11–Cl159": 2.15}, "bonded_neighbours_Å": {"Ge11": "Cl159 2.15, Ge23 2.45, Ge27 2.45, Ge12 2.52", "Cl159": "Ge11 2.15"}, "loewdin_charges_e": {"Ge11": 0.32, "Cl159": -0.19, "mean of all atoms": 0.03}, "gap_eV": {"r²SCAN+rVV10": 1.75, "HSE06-D3(BJ)": 2.15}, "band_edges_from_the_vacuum_eV": {"r²SCAN+rVV10": {"highest_filled": -6.6, "lowest_empty": -4.85}, "HSE06-D3(BJ)": {"highest_filled": -6.86, "lowest_empty": -4.71}}, "dipole_e_Å": -2.04}, {"state": "the arriving gas", "is": "a molecule of SiH₃", "stiff_vibrations_per_cm": [2203, 2240, 2241], "bonded_neighbours_Å": {"Si161": "H164 1.48, H162 1.48, H163 1.48"}, "loewdin_charges_e": {"Si161": 0.39, "mean of all atoms": 0.05}, "moments_muB": {"molecule": 1.0, "Si161": 0.86}, "homo_lumo_gap_eV": {"r²SCAN+rVV10": 2.72, "HSE06-D3(BJ)": 3.07}}, {"state": "the adsorbed complex", "is": "a minimum off the path, the lowest that was found with the gas whole, which may lie at another site", "energy_eV": -0.76, "lengths_Å": {"Si161–Cl159": 2.37, "Si161–Cl154": 2.38}, "stiff_vibrations_per_cm": [2241, 2279, 2313], "bonded_neighbours_Å": {"Cl154": "Ge10 2.29, Si161 2.38", "Cl159": "Ge11 2.29, Si161 2.37", "Si161": "H164 1.47, H163 1.47, H162 1.47, Cl159 2.37, Cl154 2.38"}, "loewdin_charges_e": {"Cl154": -0.11, "Cl159": -0.1, "Si161": 0.71, "mean of all atoms": 0.03}, "moments_muB": {"cell": -0.92}, "gap_eV": {"r²SCAN+rVV10": 0.05, "HSE06-D3(BJ)": 0.14}, "dipole_e_Å": -1.5, "other_bonds_since_the_reactants": "Cl154–Si161 formed"}, {"state": "the path's start", "is": "no minimum, but the point from which DFT's free relaxation began, as the potential's search placed it", "energy_eV": -0.08, "lengths_Å": {"Si161–Cl159": 3.87, "Ge11–Cl159": 2.16}}, {"state": "the path's end", "is": "a minimum", "energy_eV": -1.32, "lengths_Å": {"Si161–Cl159": 2.07, "Ge11–Cl159": 3.36}, "stiff_vibrations_per_cm": [2249, 2263, 2269], "bonded_neighbours_Å": {"Ge11": "Ge27 2.46, Ge23 2.46, Ge12 2.53", "Cl159": "Si161 2.07", "Si161": "H162 1.48, H163 1.48, H164 1.48, Cl159 2.07"}, "loewdin_charges_e": {"Ge11": 0.1, "Cl159": -0.24, "Si161": 0.78, "mean of all atoms": 0.03}, "moments_muB": {"cell": 1.0, "Ge11": 0.47}, "gap_eV": {"r²SCAN+rVV10": 0.81, "HSE06-D3(BJ)": 1.14}, "dipole_e_Å": -1.76}, {"state": "the surface after the step", "is": "a minimum", "bonded_neighbours_Å": {"Ge11": "Ge23 2.46, Ge27 2.46, Ge12 2.53"}, "loewdin_charges_e": {"Ge11": 0.09, "mean of all atoms": 0.03}, "moments_muB": {"cell": 1.0, "Ge11": 0.53}, "gap_eV": {"r²SCAN+rVV10": 0.84, "HSE06-D3(BJ)": 1.19}, "band_edges_from_the_vacuum_eV": {"r²SCAN+rVV10": {"highest_filled": -6.48, "lowest_empty": -5.64}, "HSE06-D3(BJ)": {"highest_filled": -6.71, "lowest_empty": -5.52}}, "dipole_e_Å": -1.98}, {"state": "the leaving gas", "is": "a molecule of SiH₃Cl", "lengths_Å": {"Si161–Cl159": 2.05}, "stiff_vibrations_per_cm": [2247, 2256, 2257], "bonded_neighbours_Å": {"Cl159": "Si161 2.05", "Si161": "H162 1.48, H164 1.48, H163 1.48, Cl159 2.05"}, "loewdin_charges_e": {"Cl159": -0.26, "Si161": 0.8, "mean of all atoms": 0.06}, "homo_lumo_gap_eV": {"r²SCAN+rVV10": 7.31, "HSE06-D3(BJ)": 7.88}}]}, "structures": {"about": "Positions in Å of the reacting groups and the atoms that hold them, with the vacuum along +z. The slab is periodic in its plane, so two bonded atoms may be printed a cell apart. The minima and saddles are r²SCAN+rVV10's.", "the path's start": "Ge11 8.74 8.00 15.35; Ge12 11.26 8.00 15.34; Ge23 8.09 6.00 14.09; Ge27 8.09 10.00 14.09; Cl159 8.02 7.98 17.38; Si161 7.42 8.08 21.20; H162 6.07 8.61 20.90; H163 8.44 9.16 21.18; H164 7.44 7.35 22.49", "the path's end": "Ge11 8.69 8.01 15.46; Ge12 11.22 8.00 15.35; Ge23 8.09 6.05 14.09; Ge27 8.09 9.96 14.08; Cl159 7.69 7.59 18.63; Si161 7.03 9.18 19.78; H162 6.02 9.92 19.01; H163 8.19 10.03 20.10; H164 6.44 8.61 21.01"}, "notes_on_the_results": {"doubts": ["In the adsorbed complex the surface's own atoms have moments of 0.8 μB in all, where they had almost none. So an electron has already passed, or a bond has opened, and any value that counts from that state isn't from the unreacted gas."]}, "run_times": ["relaxations with the learned potential PET-MAD and D3(BJ) (160 atoms): 22 s on 8 vCPUs (AMD EPYC).", "search for the step's paths with the learned potential PET-MAD and D3(BJ) (164 atoms): 2,754 s on 16 vCPUs (AMD EPYC).", "r²SCAN+rVV10 relaxation in our DFT code, with the learned potential PET-MAD choosing the steps (160 atoms): 146 s on 16 vCPUs (AMD EPYC).", "r²SCAN+rVV10 single point in our DFT code, with a search for lower electronic states (160 atoms): 277 s on 16 vCPUs (AMD EPYC).", "r²SCAN+rVV10 relaxation of a molecule in our DFT code, with the learned potential PET-MAD choosing the steps, 2 runs (4 to 5 atoms): 36 to 65 s each on 8 vCPUs (AMD EPYC).", "r²SCAN+rVV10 single point of a molecule in our DFT code, with a search for lower electronic states, 2 runs (4 to 5 atoms): 18 to 67 s each on 8 vCPUs (AMD EPYC).", "r²SCAN+rVV10 search for saddles and their ends in our DFT code, with the learned potential PET-MAD choosing the steps (164 atoms): 1,880 s on 32 vCPUs (AMD EPYC).", "r²SCAN+rVV10 single point in our DFT code, with a search for lower electronic states, 4 runs (159 to 164 atoms): 510 to 777 s each on 32 vCPUs (AMD EPYC, Intel Xeon).", "r²SCAN+rVV10 relaxation in our DFT code, with the learned potential PET-MAD choosing the steps, 2 runs (159 to 164 atoms): 394 to 936 s each on 32 vCPUs (AMD EPYC, Intel Xeon).", "rev-vdW-DF2 single point of a molecule in our DFT code, with a search for lower electronic states, 2 runs (4 to 5 atoms): 13 to 33 s each on 8 vCPUs (AMD EPYC, Intel Xeon).", "RPBE single point of a molecule in our DFT code, with a search for lower electronic states, 2 runs (4 to 5 atoms): 8 to 19 s each on 8 vCPUs (AMD EPYC, Intel Xeon).", "HSE06-D3(BJ) single point of a molecule in our DFT code, with a search for lower electronic states, 2 runs (4 to 5 atoms): 10 to 22 s each on 8 vCPUs (AMD EPYC, Intel Xeon).", "rev-vdW-DF2 single point in our DFT code, with a search for lower electronic states (160 atoms): 165 s on 16 vCPUs (AMD EPYC).", "RPBE single point in our DFT code, with a search for lower electronic states (160 atoms): 162 s on 16 vCPUs (AMD EPYC).", "HSE06-D3(BJ) single point in our DFT code, with a search for lower electronic states (160 atoms): 41 s on one H200.", "rev-vdW-DF2 single points on 3 structures in our DFT code, with a search for lower electronic states (164 atoms): 780 s on 32 vCPUs (Intel Xeon).", "RPBE single points on 3 structures in our DFT code, with a search for lower electronic states (164 atoms): 1,657 s on 32 vCPUs (Intel Xeon).", "HSE06-D3(BJ) single points on 3 structures in our DFT code, with a search for lower electronic states (164 atoms): 128 s on one H100.", "r²SCAN+rVV10 force constants by finite differences in our DFT code, 3 runs (159 to 164 atoms): 1,076 to 4,489 s each on 32 vCPUs (AMD EPYC, Intel Xeon).", "r²SCAN+rVV10 force constants by finite differences in our DFT code, 2 runs (4 to 5 atoms): 106 to 109 s each on 8 vCPUs (AMD EPYC, Intel Xeon).", "r²SCAN+rVV10 force constants by finite differences in our DFT code (160 atoms): 816 s on 16 vCPUs (AMD EPYC).", "single points of a molecule or a capped cluster in HSE06-D3(BJ), ωB97M-V, r²SCAN+rVV10, in a triple-zeta basis, in our DFT code, 5 runs (4 to 23 atoms): 3 to 90 s each on 8 vCPUs (AMD EPYC, AMD EPYC 9755, Intel Xeon).", "CCSD(T) of a molecule or a capped cluster in a triple-zeta basis, with MP2 in a quadruple-zeta one, in our DFT code, 3 runs (18 to 23 atoms): 58 to 442 s each on 32 vCPUs (AMD EPYC).", "CCSD(T) of a molecule or a capped cluster in a triple-zeta basis, with MP2 in a quadruple-zeta one, in our DFT code, 2 runs (4 to 5 atoms): 4 to 12 s each on 8 vCPUs (AMD EPYC, Intel Xeon)."]}